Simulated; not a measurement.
{"material": "amorphous Al₅₀Y₅₀ oxide", "nominal_atomic_percent": {"Al": 20.0, "O": 60.0, "Y": 20.0}, "how_its_cells_were_made": "The learned potential PET-MAD-S 1.6 cooled 6 melts of about 100 atoms (starting temperature 3400 to 4000 K) at 74 to 88 K/ps, with its pressure corrected to DFT's, to 45% of their starting temperature, and then to 300 K in a few ps. VASP, in r²SCAN+rVV10 without spin, then relaxed each glass's atoms and volume at 0 K. Springs kept the hot anions from pairing. So fast a quench leaves more disorder than a real glass has, and the composition may really crystallise or unmix.", "cell": "Number 5 of 6. One cell's values scatter about the glass's.", "atoms_in_the_cell": {"Al": 20, "O": 60, "Y": 20}, "structure": {"method": "A learned potential's quench, last relaxed in r²SCAN+rVV10 by our DFT code.", "cubic_cell_side_angstrom": 10.906, "positions_angstrom": {"Al": [[10.65, 10.8, 4.47], [2.35, 3.19, 7.78], [7.61, 3.96, 1.87], [5.92, 3.03, 5.67], [0.67, 2.73, 5.51], [5.22, 1.24, 3.13], [5.47, 5.95, 1.51], [6.3, 10.64, 5.51], [8.41, 8.35, 9.03], [6.77, 5.67, 4.28], [8.63, 2.41, 9.01], [1.24, 8.31, 9.67], [8.06, 0.73, 2.88], [1.52, 8.8, 3.42], [8.77, 2.85, 4.24], [3.33, 3.31, 3.68], [8.27, 10.81, 8.19], [5.65, 1.71, 8.05], [4.65, 4.42, 8.39], [3.94, 5.41, 5.58]], "O": [[0.62, 9.95, 9.73], [3.38, 4.37, 6.89], [10.49, 9.39, 5.5], [0.55, 0.94, 5.65], [8.58, 4.71, 0.61], [3.8, 6.05, 0.86], [3.03, 2.89, 2.0], [2.93, 8.22, 2.5], [10.33, 3.57, 4.61], [8.31, 10.46, 1.63], [10.4, 6.53, 6.21], [4.93, 2.71, 4.12], [9.2, 6.94, 9.65], [5.38, 1.21, 6.33], [6.79, 9.06, 4.5], [3.69, 7.12, 5.87], [8.32, 2.44, 2.45], [0.63, 10.27, 3.0], [0.5, 4.77, 10.08], [5.67, 9.46, 1.58], [6.53, 6.93, 0.52], [5.75, 6.69, 3.14], [5.62, 4.91, 5.35], [7.11, 7.63, 8.08], [9.44, 9.24, 7.92], [1.17, 7.35, 0.3], [7.99, 4.65, 3.45], [5.11, 9.63, 9.5], [9.3, 7.41, 2.42], [5.91, 4.27, 1.65], [8.67, 4.1, 8.63], [6.64, 0.6, 3.91], [7.22, 1.3, 8.72], [0.2, 5.06, 2.12], [0.52, 1.45, 0.91], [9.64, 1.07, 8.33], [7.57, 10.4, 6.66], [9.31, 0.92, 4.08], [3.88, 0.2, 3.57], [3.15, 5.02, 4.03], [5.64, 1.49, 1.45], [2.18, 9.68, 7.39], [5.73, 4.15, 9.84], [3.01, 8.27, 9.56], [7.99, 6.67, 4.93], [2.38, 9.32, 4.83], [8.08, 9.92, 9.83], [1.07, 7.03, 8.41], [0.76, 3.56, 7.1], [4.74, 1.4, 9.54], [4.53, 6.15, 8.62], [9.02, 2.03, 10.67], [2.23, 2.45, 4.71], [3.13, 3.78, 9.3], [5.67, 3.35, 7.44], [2.49, 1.44, 7.72], [3.1, 10.59, 0.51], [4.83, 9.69, 6.08], [7.6, 2.82, 5.47], [0.93, 7.22, 3.91]], "Y": [[8.49, 8.41, 6.02], [10.08, 6.46, 0.7], [0.24, 10.63, 7.49], [2.11, 6.07, 2.39], [4.54, 3.0, 0.28], [2.2, 0.77, 2.07], [4.02, 8.55, 0.59], [3.09, 0.33, 5.77], [7.26, 5.61, 9.71], [9.95, 0.1, 0.12], [10.44, 5.31, 8.06], [10.55, 3.39, 0.65], [4.48, 8.6, 4.2], [3.11, 10.74, 9.27], [9.94, 5.9, 4.1], [1.4, 7.79, 6.2], [2.52, 5.91, 9.81], [6.28, 10.87, 10.87], [4.86, 8.16, 7.87], [7.37, 8.38, 2.42]]}}, "density": {"method": "The volume that VASP's r²SCAN+rVV10 gave after the learned potential's quench.", "known_error": "It was 4% from the measured density (root mean square) in 45 oxide glasses and dense films.", "g_per_cm3": 4.2}, "thermal_conductivity": {"method": "Calculated by the harmonic theory of Allen and Feldman, in r²SCAN+rVV10 without spin, by our plane-wave PAW DFT code. That relaxed the cell's atoms again at its volume, to 0.003 eV/Å, and found its force constants by perturbation theory, at 500 eV and Γ. They were interpolated to 4×4×4 wavevectors, with the long-ranged forces of the Born charges. A mode's diffusivity sums its couplings to the others by the heat flux, and we gave that sum's delta function a Gaussian's standard deviation of 1.2 meV, which is four spacings of the lower half of the modes. The modes have Bose–Einstein statistics, and the structure is frozen at every temperature. Anharmonicity, the long free paths of sound waves, any electrons' heat and a film's interfaces are left out.", "known_error": "It usually reads low, and it failed its check on films. For about 55 bulk oxide glasses at room temperature, it gave a median 0.8 of the measured value, and 0.65 to 1.1 for eight in ten. About a quarter of those were measured as diffusivities, which we multiplied by our own heat capacities. For 19 oxide and nitride films the median was 0.8 too, but that range was 0.5 to 1.6, and it predicted the changes between one laboratory's films no better than assuming none. In–Zn and In–Ga–Zn oxides read 0.45 to 0.75, and no oxide of Hf or Zr could be checked. Other temperatures are nearly unchecked, and the cold values can be much lower still, as Si₃N₄'s was at 100 K.", "at_300_k_w_per_m_k": 0.91, "along_x_y_and_z_at_300_k_w_per_m_k": [0.949, 0.904, 0.876], "by_temperature_w_per_m_k": {"100 K": 0.434, "150 K": 0.619, "200 K": 0.751, "250 K": 0.844, "300 K": 0.91, "400 K": 0.992, "500 K": 1.04, "600 K": 1.07}}, "dielectric_response": {"method": "Perturbation theory in r²SCAN+rVV10 by our DFT code, on a shifted 2×2×2 mesh, with the ions' part from the harmonic modes at Γ. One soft mode can dominate that part in a cell.", "known_error": "These weren't themselves checked against measurements. In 356 oxide cells both constants were a median 2% above those of a method in VASP, whose static constant erred by about 25% against measured oxides. That one was 1.6 to 1.8 times too high for five of nine films with much La or Zr, and only 0.4 to 0.6 of the four highest measured constants, those of Nb₂O₅, SrTa₂O₆, LaLuO₃ and a bismuth borate.", "electronic_dielectric_constant": 3.35, "static_dielectric_constant": 13.1, "mean_born_charges_e": {"Al": 2.7, "O": -2.1, "Y": 3.61}}, "run_times": ["r²SCAN+rVV10 relaxation, perturbation theory with a field and Allen–Feldman sums in our DFT code (100 atoms): 457 s on 16 vCPUs (AMD EPYC)."]}